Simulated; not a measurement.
{"property": "capture of carriers at a defect's level", "host": "α-Al₂O₃", "formula": "Al2O3", "space_group": "R-3c", "defect": "Bi on a site of Al", "symbol": "Bi_Al", "level": "(+1/0)", "series": ["Capture at the levels of Bi_Al in α-Al₂O₃", "Capture at the (+1/0) level of Bi_Al in α-Al₂O₃, alone and with a neighbouring defect", "Capture at the (+1/0) level of defects on a site of Al in α-Al₂O₃", "Capture at the (+1/0) level of Bi on a cation's site, in several hosts"], "method": "Every value is calculated by DFT, and not measured, in our plane-wave PAW DFT code. Each is under its method's name: the screened hybrid HSE06; DD-r²SCAN, which is r²SCAN with a share of 1/ε∞ = 0.322 of unscreened exact exchange; the middle-range hybrid HISS; or plain r²SCAN, whose gap is too narrow. The cell has 190 sites, on r²SCAN's lattice, with one mean-value k-point and smooth cutoffs centred on 510 eV (HSE06 and HISS) and 540 eV (DD-r²SCAN and r²SCAN). Each charge's start came from a search of many sites, shapes and spins in r²SCAN and HSE06. HSE06 relaxed those starts. To find two states that a downhill path joins, one charge's structure is then given the other charge and relaxed. Each method relaxed both states at those spins, and followed each along the line through the minima, with closed shells kept unpolarised. Lower electronic states were searched for at both minima's structures, and not at the other points. The points take a looser SCF tolerance than the default, which moved a test's energy by under 0.2 meV. Where the carrier leaves its orbital on the defect, the difference of the two curves is extended as a straight line. Levels have Kumagai and Oba's correction (Phys. Rev. B 89, 195205), and count from that method's own band edges. The ions beyond the cell are added, as a second vibration that a point charge displaces, to the relaxation energies, Huang–Rhys factors, light, barriers and cross-sections. Cross-sections follow Alkauskas, Yan and Van de Walle (Phys. Rev. B 90, 075202), on each method's anharmonic curves. All take HSE06's electron–phonon coupling with the bands within 26 meV of the edge, uncorrected for the cell's charge, and a point charge's Sommerfeld factor at HSE06's harmonic mean mass. That analysis is by our own code. There is no spin–orbit coupling, dispersion term, vibrational entropy or narrowing of the gap by vibrations.", "lab_check": {"result": "This kind missed most of the marks that were set before it was compared with measurements. Only its levels passed. The figures are HSE06's, mostly for Si, Ge and GaN, and no gate oxide or silicon nitride was checked.", "levels": "Passed in HSE06 and DD-r²SCAN, and missed in the other two. 55 of 57 were found, and missed by 0.13 eV on average (10% of the gap), and by up to 0.67. DD-r²SCAN's missed by 0.13, HISS's by 0.18 and r²SCAN's by 0.28. Differences within a host missed by 0.14 eV, which is 90% of their mean size, though those over 0.2 eV had the right sign in 93% of pairs. The only three in oxides (Ga₂O₃ and ZnO) were all about 0.4 eV too shallow (34 to 71% of their depth). HSE06's gaps of GaN and AlN are 8% too narrow, and the other hybrids' 5 to 16% too wide. Oxides' gaps may be further off.", "relaxation_energies": "Missed. 20 were too large by 0.17 eV on average (53% of the measured mean), as an offset and not a factor, and the other hybrids' were larger still. In GaN about 0.07 eV of that comes from how the measured ones are defined. Changes within a host were good to 28%, and those over 0.1 eV had the right sign in 96% of pairs. Ten phonon energies were 37% too low, largely as they leave out the ions beyond the cell.", "light": "Missed. All 16 energies were too low, by 0.45 eV on average (17%; DD-r²SCAN's missed by 12% and HISS's by 11%) and by up to 1.3 in ZnO, though changes over 0.2 eV within a host all had the right sign. Ten widths in GaN were within 11% on average, but their order was unreliable.", "cross_sections": "Missed badly. 30 of 44 got a value. The 16 that release under three times their relaxation energy were off by a median factor of 10, and by up to 10⁵. The other 14 were off by a median factor of about 6,000, and by up to 10¹⁰ or more, nearly all too low, as were all 7 at attractive centres.", "barriers": "Missed. The cross-sections' own had a value for only 11, which missed by 0.02 eV on average, or as much as their size. Of the 16 classical barriers on the curves, 8 were under 0.1 eV, and the rest were 0.12 to 2.3 eV. So a high barrier or a small cross-section here doesn't show that the real capture is slow."}, "known_error": "A random sample, of 69 levels of 25 defects, was repeated in HSE06 in a cell about twice as large, at one k-point. In gaps over 2 eV the levels moved by 0.3% of the gap on average, the relaxation energies by 1.5% of their mean and the barriers by 5% of theirs. In narrower gaps those were 1.3%, 7% and 27%, the last mostly in a few cases. Cross-sections typically moved under twofold, but at worst by over 10⁵ (in Ge). By the later, fuller set of those repeats, about one in nine distances between the minima, and one in seven Huang–Rhys factors, moved by 10% or more. Searching 26 crossings in all coordinates changed their barriers by about 20% of their mean, and lowered 5 by over 0.1 eV. In a small cell, VASP's HSE06 repeated 172 sums of the two relaxation energies to 0.3% of their mean in the wider gaps, and to 0.5% in the narrower. In one more it ended in another electronic state, and was 55% higher. A barrier that rests on an extended curve is rough. Searching 47 defects again, with three times the random moves, found a state that was over 0.1 eV lower at 5 of their 154 stable charges (3%), all in oxides.", "definitions": "Q is the mass-weighted distance along the straight line from the higher charge's minimum (x = 0) to the lower's (x = 1). A charge's relaxation energy is its energy at the other's structure above its own minimum. Its phonon energy is from the cell's curvature along Q about that minimum, and its Huang–Rhys factor counts the phonons in its relaxation. A barrier on the curves is the least classical energy at which the two states meet, with the carrier at its band's edge. Tunnelling or a crossing off the line can make a real activation energy far lower, and a repulsive centre's field adds to it. Marcus's is (released − λ)²/4λ, for the mean relaxation energy λ, where the two are within twofold. A capture is inverted if it releases more than the final charge's relaxation energy. Light's energies are vertical ones, between the level and that band's edge. They're given where they lie in the gap and both charges keep the carrier on the defect, and don't show that it glows. A width is at half height, for a Gaussian. It takes one vibration along the line for all those in the cell, and so is narrower than they would give wherever soft and stiff ones both take part. A cross-section is for direct capture by many phonons alone, into one final structure, and is the coefficient over √(3kT/m), with the density-of-states mass. It leaves out capture through excited or hydrogen-like states, other vibrations, Auger capture and light, so a real one can be far larger. The carrier is taken to be in its band, though many oxides trap holes by themselves. A host's atom between the sites, with an empty site beside it, has sometimes just swung aside by about 1 Å, with its bonds whole. A small v is a vacancy.", "band_gap_eV": {"HSE06": 8.11, "DD-r²SCAN": 10.15, "HISS": 9.45, "r²SCAN": 7.15}, "level_above_valence_band_eV": {"HSE06": 2.78, "DD-r²SCAN": 3.8, "HISS": 3.33, "r²SCAN": 2.06}, "distance_between_the_minima_u½Å": {"HSE06": 2.18, "DD-r²SCAN": 2.19, "HISS": 2.22, "r²SCAN": 2.11}, "longest_move_of_an_atom_Å": {"HSE06": 0.12, "DD-r²SCAN": 0.12, "HISS": 0.13, "r²SCAN": 0.12}, "part_of_each_relaxation_energy_from_ions_beyond_the_cell_eV": 0.39, "states": [{"charge": 1, "net_spin_μB": 1, "structure_in_HSE06": "One Bi lies on a 6-fold site of Al, with 6 O at 2.07 to 2.22 Å.", "relaxation_energy_eV": {"HSE06": 1.13, "DD-r²SCAN": 1.23, "HISS": 1.25, "r²SCAN": 1.04}, "phonon_energy_meV": {"HSE06": 37, "DD-r²SCAN": 39, "HISS": 39, "r²SCAN": 36}, "Huang_Rhys_factor": {"HSE06": 24.0, "DD-r²SCAN": 25.0, "HISS": 25.0, "r²SCAN": 22.0}}, {"charge": 0, "net_spin_μB": 0, "structure_in_HSE06": "One Bi lies 0.36 Å from a 6-fold site of Al, with 6 O at 2.14 to 2.33 Å.", "relaxation_energy_eV": {"HSE06": 1.24, "DD-r²SCAN": 1.34, "HISS": 1.37, "r²SCAN": 1.15}, "phonon_energy_meV": {"HSE06": 38, "DD-r²SCAN": 40, "HISS": 40, "r²SCAN": 37}, "Huang_Rhys_factor": {"HSE06": 26.0, "DD-r²SCAN": 27.0, "HISS": 28.0, "r²SCAN": 24.0}}], "electron_capture": {"reaction": "Bi_Al(+1) + e⁻ → Bi_Al(0)", "centre": "attractive", "energy_released_eV": {"HSE06": 5.34, "DD-r²SCAN": 6.35, "HISS": 6.11, "r²SCAN": 5.09}, "barrier_on_the_curves_eV": {"HSE06": "over 2.5", "DD-r²SCAN": "over 2.5", "HISS": "over 2.5", "r²SCAN": "over 2.5"}, "Marcus's_barrier_eV": {"HSE06": "over 2.5", "DD-r²SCAN": "over 2.5", "HISS": "over 2.5", "r²SCAN": "over 2.5"}, "emitted_light_eV": {"HSE06": 4.1, "DD-r²SCAN": 5.0, "HISS": 4.74, "r²SCAN": 3.93}, "its_width_at_0_K_eV": {"HSE06": 0.66, "DD-r²SCAN": 0.68, "HISS": 0.69, "r²SCAN": 0.64}, "absorbed_light_that_frees_the_carrier_eV": {"HSE06": 6.47, "DD-r²SCAN": 7.57, "HISS": 7.36, "r²SCAN": 6.13}, "doubts_on_the_cross_section": "In HSE06 the capture releases over three times its relaxation energy, where one vibration gives far too little, and other routes usually take over. An attractive centre often captures much faster through its hydrogen-like states.", "direct_multiphonon_cross_section_at_300_K_cm²": {"HSE06": "under 1e-24", "DD-r²SCAN": "under 1e-24", "HISS": "under 1e-24", "r²SCAN": "under 1e-24"}, "in_HSE06": {"coupling_eV_per_u½Å": 0.095, "coupling_taken_at": "Bi_Al(0)", "Sommerfeld_factor_at_300_K": 10.0}}, "hole_capture": {"reaction": "Bi_Al(0) + h⁺ → Bi_Al(+1)", "centre": "neutral", "energy_released_eV": {"HSE06": 2.78, "DD-r²SCAN": 3.8, "HISS": 3.33, "r²SCAN": 2.06}, "Marcus's_barrier_eV": {"HSE06": 0.53, "DD-r²SCAN": 1.23, "HISS": 0.78, "r²SCAN": 0.21}, "emitted_light_eV": {"HSE06": 1.65, "DD-r²SCAN": 2.57, "HISS": 2.09, "r²SCAN": 1.02}, "its_width_at_0_K_eV": {"HSE06": 0.61, "DD-r²SCAN": 0.63, "HISS": 0.63, "r²SCAN": 0.59}, "absorbed_light_that_frees_the_carrier_eV": {"HSE06": 4.02, "DD-r²SCAN": 5.15, "HISS": 4.7, "r²SCAN": 3.22}, "direct_multiphonon_cross_section_at_300_K_cm²": {"HSE06": 2.8e-20, "DD-r²SCAN": "under 1e-24", "HISS": 1.6e-22, "r²SCAN": 1.7e-17}, "in_HSE06": {"coupling_eV_per_u½Å": 0.016, "coupling_taken_at": "Bi_Al(+1)", "Sommerfeld_factor_at_300_K": 1.0, "coefficient_at_300_K_cm³_per_s": 2.3e-13, "cross_section_cm²": {"150 K": 1.4e-20, "450 K": 8.7e-20}, "its_activation_energy_near_300_K_eV": 0.05}}, "agreement_between_methods": {"the_level_lies": {"in the gap's lower half": "HSE06, DD-r²SCAN, HISS and r²SCAN"}, "the_lower_barrier_on_the_curves_is": {"the hole's": "HSE06, DD-r²SCAN, HISS and r²SCAN"}, "the_electron's_capture_is": {"inverted": "HSE06, DD-r²SCAN, HISS and r²SCAN"}, "the_hole's_capture_is": {"inverted": "HSE06, DD-r²SCAN, HISS and r²SCAN"}, "range_of_λ_among_the_hybrids_as_percent_of_its_mean": 10}, "atoms_in_HSE06": {"orbital_that_takes_the_carrier": "By Löwdin's projections at x = 0.5 and one k-point, which can make like atoms differ, it has 29% on Bi1 (mostly s), 16% on O2 (mostly p), 16% on O1 (mostly p) and 16% on O3 (mostly p), and 1% on the half of the atoms that is furthest from the defect.", "bonds_and_near_distances_that_change_most_Å_from_+1_to_0": ["O4–Bi1 2.217 → 2.331", "O5–Bi1 2.217 → 2.331", "O6–Bi1 2.217 → 2.331", "O1–Bi1 2.075 → 2.141", "O3–Bi1 2.075 → 2.141", "O2–Bi1 2.075 → 2.141"], "columns": "atom | place at x = 0, in Å from the defect's middle | move to x = 1, in Å | moments at x = 0 and 1, in μB | Bader charges likewise", "nearest_atoms": ["Bi1 | 0.00 0.00 0.00 | 0.00 0.00 0.12 | 0.24 0.00 | 2.32 2.03", "O1 | 1.07 -1.66 0.65 | 0.06 -0.09 -0.01 | 0.17 0.00 | -1.52 -1.63", "O2 | 0.90 1.76 0.65 | 0.05 0.10 -0.01 | 0.17 0.00 | -1.51 -1.63", "O3 | -1.97 -0.10 0.65 | -0.11 -0.01 -0.01 | 0.17 0.00 | -1.52 -1.63", "O4 | -0.81 -1.29 -1.61 | -0.01 -0.01 -0.02 | 0.06 0.00 | -1.59 -1.64", "O5 | 1.52 -0.06 -1.61 | 0.01 0.00 -0.02 | 0.06 0.00 | -1.59 -1.64", "O6 | -0.71 1.35 -1.61 | -0.01 0.01 -0.02 | 0.06 0.00 | -1.59 -1.64"]}, "curves_in_HSE06": {"columns": "x | Q in u½Å | the cell's energy in eV above its own minimum, of Bi_Al(+1) | of Bi_Al(0). Brackets mark a point that the curve leaves out, as one charge's electrons are changing their state there or before it, and a dash one that wasn't obtained.", "points": ["-1.76 | -3.85 | 2.604 | 6.681", "-1.31 | -2.85 | 1.406 | 4.645", "-0.87 | -1.89 | 0.607 | 3.018", "-0.43 | -0.94 | 0.146 | 1.751", "0.00 | 0.00 | 0.000 | 0.846", "0.25 | 0.55 | 0.048 | 0.472", "0.75 | 1.64 | 0.420 | 0.051", "1.00 | 2.18 | 0.735 | 0.000", "1.41 | 3.08 | 1.427 | 0.135", "1.87 | 4.09 | 2.423 | 0.591", "2.35 | 5.14 | 3.684 | 1.389", "2.87 | 6.27 | (5.235) | 2.585"]}, "host_crystal": {"primitive_cell_Å": ["-4.7596 0.0000 0.0000", "2.3798 -4.1219 0.0000", "-2.3798 1.3740 4.3321"], "supercell_matrix": [[-2, -3, -1], [0, 2, -1], [3, 0, -1]], "nearest_image_Å": 12.7, "means_over_directions_in_r²SCAN": {"optical_permittivity": 3.1, "static_permittivity": 10.1, "mean_longitudinal_optical_phonon_meV": 108}, "masses_of_one_band_and_valley_in_HSE06": {"electron": {"density_of_states": 0.38, "harmonic_mean": 0.38}, "hole": {"density_of_states": 2.1, "harmonic_mean": 0.9}}}, "run_times": ["HSE06 relaxation and search for lower electronic states in our DFT code, 3 runs (190 atoms): 18 to 22 s each on one H100.", "HSE06 in our DFT code: both charges' relaxations, the points of both curves, and the searches for lower electronic states (190 atoms): 140 s on one H100.", "HSE06 relaxation of the perfect supercell, and band edges in the primitive cell, in our DFT code (190 atoms): 22 s on one H200.", "HSE06 electron–phonon couplings with the band edges in our DFT code (190 atoms): 103 s on one H100.", "DD-r²SCAN in our DFT code: both charges' relaxations, the points of both curves, and the searches for lower electronic states (190 atoms): 169 s on one H100.", "DD-r²SCAN relaxation of the perfect supercell, and band edges in the primitive cell, in our DFT code (190 atoms): 14 s on one H200.", "HISS in our DFT code: both charges' relaxations, the points of both curves, and the searches for lower electronic states (190 atoms): 176 s on one H100.", "HISS relaxation of the perfect supercell, and band edges in the primitive cell, in our DFT code (190 atoms): 28 s on one H200.", "r²SCAN in our DFT code: both charges' relaxations, the points of both curves, and the searches for lower electronic states (190 atoms): 730 s on 32 vCPUs (Intel Xeon 6975P-C).", "r²SCAN relaxation of the perfect supercell, and band edges in the primitive cell, in our DFT code (190 atoms): 12 s on 32 vCPUs (AMD EPYC)."]}